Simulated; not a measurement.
{"formula": "Hf4GaSnN2", "space_group": "P-6m2", "property": "electric field gradients and quadrupole couplings", "method": {"name": "r²SCAN", "program": "dft", "known_error": "In our tests on 74 crystals, 83 quadrupole couplings of various elements lay typically 10% from the measured ones, and within 25% four times in five, though small ones can be far off."}, "notes": ["The gradients are for atoms at rest. Vzz is the tensor's principal value of largest size. A coupling is the size of eQVzz/h, for the isotope's tabulated quadrupole moment Q (Stone, IAEA, INDC(NDS)-0833, 2021). A site's number counts its element's sites in the structure's order.", "Spin–orbit coupling is left out, which can move the gradients at and beside Hf and Sn. In our tests it moved some heavy elements' by next to nothing, and Bi's in Bi₂Se₃ by over half."], "caution": "Some of these results are doubtful; see the notes after them.", "structure": {"cell": {"a": 3.227, "c": 14.17}, "sites": [["Hf", "2g", 0, 0, 0.3317], ["Hf", "2h", "1/3", "2/3", 0.1538], ["Ga", "1a", 0, 0, 0], ["Sn", "1d", "1/3", "2/3", 0.5], ["N", "2i", "2/3", "1/3", 0.241]], "relaxed_in": "r²SCAN", "starting_structure": "a calculated one from the Open Quantum Materials Database"}, "values": {"sites": {"Hf1": {"Vzz_1e21_V_per_m2": 6.55, "asymmetry": 0.0, "isotope": "177Hf", "quadrupole_coupling_size_MHz": 534, "highest_NQR_line_MHz": 114}, "Hf2": {"Vzz_1e21_V_per_m2": 5.61, "asymmetry": 0.0, "isotope": "177Hf", "quadrupole_coupling_size_MHz": 457, "highest_NQR_line_MHz": 97.9}, "Ga": {"Vzz_1e21_V_per_m2": -14.6, "asymmetry": 0.0, "Vzz_axis": "along c", "isotope": "69Ga", "quadrupole_coupling_size_MHz": 60.5, "highest_NQR_line_MHz": 30.3}, "Sn": {"Vzz_1e21_V_per_m2": -23.6, "asymmetry": 0.0}, "N": {"Vzz_1e21_V_per_m2": -0.21, "asymmetry": 0.0, "isotope": "14N", "quadrupole_coupling_size_MHz": 0.102, "highest_NQR_line_MHz": 0.077}}}, "ground_state": {"method": "r²SCAN", "program": "dft", "energy_above_hull_meV_per_atom": 77, "magnetic_order": "none"}, "notes_on_the_results": {"notes": ["By Löwdin's projections, Ga's p orbital along the axis of Vzz holds 1.05 electrons, and the two across it 0.65 each on average. These counts move charge from anions to cations, so they compare only between sites with like neighbours, and to about 0.03 electron. In our tests such counts followed large changes of a gradient, but not always those of about 10%.", "At Hf1, Hf2, Sn and N, a coarser mesh of k-points may change the gradient by up to a quarter, or by 0.04 × 10²¹ V/m² where it is small."]}, "run_times": {"this_property": ["r²SCAN single point with electric field gradients (8 atoms, 3,750 k-points): 25 s on 16 vCPUs (AMD EPYC).", "r²SCAN single point with electric field gradients (8 atoms, 2,000 k-points): 50 s on 4 vCPUs (AMD EPYC).", "r²SCAN single point (8 atoms, 900 k-points): 44 s on 4 vCPUs (AMD EPYC).", "Together these used 13 vCPU-minutes."]}}